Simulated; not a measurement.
{"formula": "SrZrO3", "space_group": "Pnma", "property": "Seebeck coefficient against doping and temperature", "of": {"carriers": "electrons"}, "method": {"name": "Boltzmann equation at a constant relaxation time, on HSE06's bands with spin–orbit coupling, as our own script fitted them to its levels and r²SCAN's", "program": "The DFT code and BoltzTraP2 26.3.1", "known_error": "In our only tests with gaps over 1 eV in r²SCAN, on three oxides and TiCoSb, whose gaps reach 2.2 eV, it fell short of all 14 measured coefficients, typically by a third. Our checks add no k-points between the lines that a note describes, so a value can occasionally be off by several times what they show, above all where many bands cross near an edge, as in a supercell."}, "notes": ["Each mass is that of one parabolic band with as many electrons and the same conductivity or Seebeck coefficient.", "The values without an axis are for grains of all orientations side by side.", "While one sign of carrier conducts, the coefficient depends on how the relaxation time changes with energy, and not on its length. The second set of values has scattering in proportion to the density of states, which in doped crystals missed measurements by more, nearly always falling short, and sometimes had the wrong sign.", "Doping only moves the Fermi level in the static crystal's bands, which is crude at 10²¹ per cm³. Phonon drag and polarons are left out, and whether the crystal can be so doped or so heated isn't calculated.", "The remaining notes are on the crystal's structure and ground state.", "The gap in r²SCAN is typically 20 to 30% too narrow, by our tests."], "caution": "Some of these results are doubtful; see the notes after them.", "structure": {"cell": {"a": 5.84, "b": 8.209, "c": 5.793}, "sites": [["Sr", "4c", 0.0306, 0.25, 0.4933], ["Zr", "4a", 0, 0, 0], ["O", "4c", 0.4812, 0.25, 0.5745], ["O", "8d", 0.2145, 0.5393, 0.7143]], "relaxed_in": "r²SCAN", "starting_structure": "a measured one from the Crystallography Open Database"}, "values": {"net_doping_per_cm3": [1e+18, 1e+19, 1e+20, 1e+21], "seebeck_coefficient_microvolt_per_K": {"300 K": [-489, -299, -154, -62], "600 K": [-638, -442, -258, -114], "900 K": [-713, -515, -323, -152]}, "seebeck_coefficient_with_scattering_by_density_of_states_microvolt_per_K": {"300 K": [-396, -205, -69, -29], "600 K": [-521, -326, -155, -63], "900 K": [-604, -408, -223, -96]}, "seebeck_coefficient_by_axis_microvolt_per_K": {"a": {"300 K": [-492, -303, -163, -67], "600 K": [-651, -455, -271, -119], "900 K": [-725, -527, -333, -157]}, "b": {"300 K": [-486, -295, -143, -54], "600 K": [-621, -424, -241, -104], "900 K": [-696, -498, -306, -143]}, "c": {"300 K": [-491, -302, -162, -66], "600 K": [-648, -452, -269, -118], "900 K": [-722, -524, -331, -156]}}, "conductivity_over_relaxation_time_1e18_per_ohm_m_s": {"300 K": [0.037, 0.36, 3.5, 34], "600 K": [0.035, 0.35, 3.5, 34], "900 K": [0.034, 0.34, 3.4, 33]}, "conductivity_over_relaxation_time_by_axis_1e18_per_ohm_m_s": {"a": {"300 K": [0.032, 0.31, 3.0, 35], "600 K": [0.032, 0.32, 3.2, 35], "900 K": [0.033, 0.33, 3.3, 34]}, "b": {"300 K": [0.049, 0.49, 4.5, 36], "600 K": [0.043, 0.42, 4.1, 34], "900 K": [0.038, 0.38, 3.7, 33]}, "c": {"300 K": [0.03, 0.3, 2.9, 32], "600 K": [0.03, 0.3, 3.0, 32], "900 K": [0.031, 0.31, 3.1, 32]}}, "fermi_level_above_the_conduction_band_bottom_eV": {"300 K": [-0.07, -0.01, 0.08, 0.25], "600 K": [-0.22, -0.1, 0.03, 0.23], "900 K": [-0.4, -0.22, -0.03, 0.21]}, "conductivity_mass_in_electron_masses": {"300 K": [0.76, 0.77, 0.81, 0.82], "600 K": [0.81, 0.81, 0.81, 0.83], "900 K": [0.83, 0.83, 0.83, 0.85]}, "seebeck_mass_in_electron_masses": {"300 K": [0.97, 1.0, 1.4, 2.1], "600 K": [1.5, 1.6, 1.7, 2.1], "900 K": [1.8, 1.8, 1.9, 2.1]}, "highest_power_factor_over_relaxation_time_1e10_W_per_m_K2_s": {"300 K": 13, "600 K": 44, "900 K": 77}, "doping_at_that_power_factor_per_cm3": {"300 K": 8e+20, "600 K": 1e+21, "900 K": 1e+21}, "seebeck_coefficient_at_that_power_factor_microvolt_per_K": {"300 K": -68, "600 K": -114, "900 K": -152}, "with_a_coefficient_of_at_least_100_microvolt_per_K": {"highest_power_factor_over_relaxation_time_1e10_W_per_m_K2_s": {"300 K": 12}, "doping_at_that_power_factor_per_cm3": {"300 K": 3e+20}, "seebeck_coefficient_at_that_power_factor_microvolt_per_K": {"300 K": -101}}, "gap_of_these_bands_eV": 5.3}, "ground_state": {"method": "r²SCAN", "program": "dft", "energy_above_hull_meV_per_atom": 0, "magnetic_order": "none"}, "notes_on_the_results": {"notes": ["The bands are r²SCAN's, corrected by a fit to HSE06's own levels at 38 k-points. Near the edges the fit misses a point that is left out of it by about 4 meV, on average.", "The bands have a gap of 5.30 eV, against a gap of 4.28 eV in r²SCAN with spin–orbit coupling.", "Within 0.3 eV of their bottom, the conduction bands have minima at Γ (one valley), at Γ (one valley, 0.07 eV higher) and at Γ (one valley, 0.14 eV higher).", "The sums count the calculated bands' states within 1.2 eV of the band edges, with BoltzTraP2's limit on the Fermi function's argument (fd._FD_XMAX) set to 60. For the second set, our script finds the mean squared velocity at each energy in bins of 0.005 meV, on up to eight randomly shifted k-meshes.", "BoltzTraP2 interpolated the bands from 621 k-points that symmetry leaves distinct, and misses further points near the edges by about 2 meV. The crystal's lattice planes lie up to 8.2 Å apart, so each k-point near a band edge was put on a line of 12 across the zone, at right angles to those planes. As a check, the sums were repeated with lines of half as many, and with a Fourier series that is smoother from one line to the next, each time with other random shifts. That changes the given tables of Seebeck coefficients and conductivities by 2% or less, with a coefficient's size taken as at least 86 μV/K and at most 500.", "The highest power factor is sought among the dopings of 10¹⁷ to 10²¹ per cm³ that give the coefficient the carriers' own sign, and leave the Fermi level within 0.5 eV of the gap. At 600 and 900 K it is still rising at one of those limits. At 300 K its coefficient is under 100 μV/K in size, so the carriers' own conduction of heat would leave a poor thermoelectric."]}, "run_times": {"this_property": ["r²SCAN+SOC single point with band energies, 12 runs (20 atoms, 36 k-points): from 22 s (bands at 8 k-points) to 7.1 min (bands at 83 k-points) on 16 vCPUs, summing to 31 min.", "Gaussian-process model of a hybrid's correction to the bands, 3 runs: 2 s each on 4 vCPUs (Intel Xeon), summing to 6 s.", "HSE06+SOC single point with band energies, 3 runs (20 atoms, 18 k-points, light settings): from 5.9 min (bands at 9 k-points) to 18 min (bands at 12 k-points) on 32 vCPUs (AMD EPYC), summing to 30 min.", "BoltzTraP2, band interpolation and Boltzmann transport, 3 runs (20 atoms, 22 bands): from 34 s (621 irreducible k-points) to 42 s (397 irreducible k-points) on 4 vCPUs (AMD EPYC), summing to 1.9 min.", "BoltzTraP2, band interpolation and search for valleys (20 atoms, 22 bands, 213 irreducible k-points): 3 s on 4 vCPUs (AMD EPYC).", "Together these used 24 vCPU-hours."]}}